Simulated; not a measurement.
{"formula": "MgSnO3", "space_group": "R-3", "property": "lattice thermal conductivity", "of": {"temperature_K": 300}, "method": {"name": "the phonons' Boltzmann equation with three-phonon, four-phonon and isotope scattering, and wave-like tunnelling between branches, on forces from r²SCAN", "program": "The DFT code, phono3py 4.13 and FourPhonon 1.3, with our own scripts for the force constants", "known_error": "In our test of r²SCAN near 300 K on 44 crystals that are bonded in three dimensions, it lay typically 13% above single crystals' measured values and 50% above polycrystals', and one in ten was off by a factor of 2."}, "notes": ["The crystal is taken as perfectly ordered, and any mixing of its elements on one kind of site, as in a solid solution, would usually lower the conductivity, and greatly if their masses differ widely.", "The conductivity is a mean over directions, for the perfect lattice as it is at 0 K, whether or not that survives to this temperature.", "The force constants were fitted to the forces in 142 randomly displaced supercells, with Born charges found by perturbation theory with r²SCAN.", "The strongest bonds set the cubic forces' share, which says little of a loosely held atom.", "The carriers' medians are weighted by the heat that each mode carries, and that of the free path needn't be the product of the other two. These medians follow whichever modes still carry the heat, so more scattering can raise them.", "Branches are counted from the lowest at each wavevector.", "The phonons' mesh has 1,089 wavevectors, and a listed mode's share of the heat is that of all its equivalent wavevectors together. The modes nearest Γ also stand for the longer waves that the mesh misses, so their shares, and those of the lowest frequencies, depend on the mesh.", "Tunnelling between branches is in the conductivity, and is left out of the shares of the heat and of the medians.", "The grains' walls are taken to scatter every phonon. The values by axis within one grain have the bulk crystal's tunnelling.", "Wavevectors q are in the reciprocal axes of the conventional cell.", "The values leave out spin–orbit coupling.", "The remaining notes are on the crystal's structure and ground state.", "The gap in r²SCAN is typically 20 to 30% too narrow, by our tests."], "values": {"conductivity_W_per_m_K": 14, "conductivity_by_axis_W_per_m_K": {"a": 14, "b": 14, "c": 13}, "isotopically_pure_conductivity_W_per_m_K": 14, "conductivity_in_100_nm_grains_W_per_m_K": 7.0, "conductivity_by_axis_within_one_100_nm_grain_W_per_m_K": {"a": 7.5, "b": 7.5, "c": 6.2}, "frequency_below_which_heat_is_carried_in_100_nm_grains_cm-1": {"50%": 100, "90%": 282}, "percent_of_heat_by_the_lowest_three_branches_in_100_nm_grains": 71, "lattice_thermal_diffusivity_mm2_per_s": 5.0, "isochoric_heat_capacity_MJ_per_m3_K": 2.74, "heat_carriers": {"median_free_path_nm": 94, "median_speed_km_per_s": 3.7, "median_lifetime_ps": 20, "percent_of_heat_capacity_that_carries_half_the_heat": 0.56}, "frequency_below_which_heat_is_carried_cm-1": {"50%": 70, "90%": 216}, "percent_of_heat_by_frequency_cm-1": {"0 to 50": 33, "50 to 100": 39, "100 to 150": 14, "150 to 200": 3, "200 to 250": 5, "250 to 300": 2, "over 300": 4}, "percent_of_heat_by_branch": {"1": 16, "2": 44, "3": 25, "4": 2, "5": 3, "6": 2, "7 to 30": 9}, "modes_that_carry_the_most_heat": [{"branch": 3, "at": "q = (1/11, 0, 0)", "equivalent_wavevectors": 6, "frequency_cm-1": 49, "speed_km_per_s": 7.2, "lifetime_ps": 66, "percent_of_heat": 8.3}, {"branch": 2, "at": "q = (1/11, 0, 1/3)", "equivalent_wavevectors": 6, "frequency_cm-1": 42, "speed_km_per_s": 4.0, "lifetime_ps": 160, "percent_of_heat": 6.5}, {"branch": 2, "at": "q = (1/11, 0, 0)", "equivalent_wavevectors": 6, "frequency_cm-1": 27, "speed_km_per_s": 4.1, "lifetime_ps": 150, "percent_of_heat": 6.1}, {"branch": 2, "at": "q = (0, 1/11, 1/3)", "equivalent_wavevectors": 6, "frequency_cm-1": 42, "speed_km_per_s": 4.0, "lifetime_ps": 110, "percent_of_heat": 4.2}, {"branch": 3, "at": "q = (0, 0, 1/3)", "equivalent_wavevectors": 2, "frequency_cm-1": 51, "speed_km_per_s": 6.3, "lifetime_ps": 85, "percent_of_heat": 3.8}, {"branch": 3, "at": "q = (1/11, 0, 1/3)", "equivalent_wavevectors": 6, "frequency_cm-1": 69, "speed_km_per_s": 6.3, "lifetime_ps": 20, "percent_of_heat": 1.9}, {"branch": 3, "at": "q = (1/11, 1/11, 0)", "equivalent_wavevectors": 6, "frequency_cm-1": 83, "speed_km_per_s": 6.7, "lifetime_ps": 20, "percent_of_heat": 1.8}, {"branch": 1, "at": "q = (1/11, 0, 0)", "equivalent_wavevectors": 6, "frequency_cm-1": 24, "speed_km_per_s": 3.7, "lifetime_ps": 50, "percent_of_heat": 1.6}], "heat_capacity_weighted_anharmonic_linewidth_percent_of_frequency": 1.2, "cubic_forces_at_classical_thermal_displacements_percent_of_harmonic": 14, "four_phonon_percent_of_heat_carrying_phonons_scattering": 3, "tunnelling_percent_of_conductivity": 2}, "measured": ["Measured on MgSnO3 (phase not stated): thermal conductivity 0.0761 W/(cm K) (317.3 K, bulk density 5.18 g/cm3, water absorption 0.26%).", "Measured on MgSnO3 (phase not stated): thermal conductivity 0.0808 W/(cm K) (321.7 K, bulk density 5.18 g/cm3, water absorption 0.26%).", "Measured on MgSnO3 (phase not stated): thermal conductivity 0.0761 W/(cm K), or 7.61 W/(m K) (317.3 K, bulk density 5.18 g/cm3, water absorption 0.26%).", "Measured on MgSnO3 (phase not stated): thermal conductivity 0.0808 W/(cm K), or 8.08 W/(m K) (321.7 K, bulk density 5.18 g/cm3, water absorption 0.26%)."], "structure": {"cell": {"a": 5.265, "c": 14.102}, "sites": [["Mg", "6c", 0, 0, 0.1435], ["Sn", "6c", 0, 0, 0.3523], ["O", "18f", 0.0056, 0.3031, 0.2512]], "relaxed_in": "r²SCAN", "starting_structure": "a calculated one from the Materials Project"}, "ground_state": {"method": "r²SCAN", "program": "dft", "energy_above_hull_meV_per_atom": 9, "magnetic_order": "none"}, "notes_on_the_results": {"notes": ["The conductivity would be 3% higher without four-phonon scattering, and unchanged in the relaxation-time approximation.", "Our own correction for the longest sound waves, which phono3py's mesh samples poorly, gives 15% of the conductivity.", "Tunnelling isn't calculated again for the mean values without four-phonon scattering, with one isotope of each element and in grains, but is held at 0.28 W/(m K).", "By the fitted force constants, the lowest optical mode at Γ is 160 cm⁻¹, moving the atoms mostly along c, with 92% of its kinetic energy on Sn; and the lowest mode of the waves that double the cell, at q = (0, 0, 3/2), is 98 cm⁻¹, moving the atoms mostly perpendicular to c, with 79% of its kinetic energy on Sn and 18% on O.", "A separate calculation of its harmonic spectrum, by frozen waves, found no imaginary mode at its own wavevectors."]}, "run_times": {"this_property": ["Drawing of randomly displaced supercells: 2 s on 4 vCPUs (AMD EPYC).", "r²SCAN single point, 144 runs: from 10 s (30 atoms, 9 k-points) to 30 s (40 atoms, 12 k-points) on 4 vCPUs (AMD EPYC), summing to 45 min.", "r²SCAN single point, 2 runs (50 atoms, 12 k-points): 10 to 11 s each on 16 vCPUs (AMD EPYC).", "r²SCAN DFPT permittivity and Born charges with their ground state (10 atoms, 98 k-points, further k-points of its own for the field's response): 9 s on 16 vCPUs (AMD EPYC).", "phono3py and FourPhonon, phonon Boltzmann transport with three-phonon scattering and randomly sampled four-phonon processes, after a fit of force constants to given forces (10 atoms, 1,089 three-phonon q-points): 4.4 min on 16 vCPUs (AMD EPYC).", "Together these used 4.3 vCPU-hours."]}}